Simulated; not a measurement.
{"formula": "Cs2I4O11", "space_group": "P2_1/c", "property": "point defect", "of": {"defect": "K on Cs's site", "site": ["Cs", "4e", 0.37, 0.2474, 0.4288]}, "method": {"name": "r²SCAN supercell at one k-point, searched from several starting structures in PBEsol, corrected for its size, and set against HSE06's band edges", "program": "VASP 6.6.1, with our DFT code for the band edges and the permittivity, and pydefect 0.10.1 for the correction"}, "notes": ["The remaining notes are on the crystal's structure and ground state.", "The gap in r²SCAN is typically 20 to 30% too narrow, by our tests."], "caution": "Some of these results are doubtful; see the notes after them.", "values": {"host_band_gap_eV": 4.33, "stable_charges": [0, -2], "transition_levels": [{"charges": "0/-2", "above_valence_band_eV": 3.02, "below_conduction_band_eV": 1.31}], "formation_energy_with_fermi_level_at_valence_band_top_eV": {"0": 0.28, "-1": 3.62, "-2": 6.33}, "formation_energy_with_fermi_level_in_mid_gap_eV": 0.28, "growth_for_these_energies": {"chemical_potentials_from_elements_at_0_K_eV": {"K": -4.01, "Cs": -4.14}, "in_equilibrium_with": ["solid CsIO₃ from the Materials Project", "solid KIO₃ from the Materials Project"]}, "capture_of_a_carrier": {"charge_before": -2, "captures": "hole", "zero_phonon_line_eV": 2.71, "relaxation_energy_eV": 1.14, "mean_phonon_energy_meV": 39, "huang_rhys_factor": null, "classical_barrier_to_nonradiative_capture_eV": 0.54, "emission_peak_if_radiative_eV": 1.57, "emission_width_at_300_K_eV": 0.62}}, "structure": {"cell": {"a": 12.818, "b": 7.474, "c": 16.241, "beta": 121.85}, "sites": [["Cs", "4e", 0.1247, 0.2459, 0.0606], ["Cs", "4e", 0.37, 0.2474, 0.4288], ["I", "4e", 0.009, 0.5166, 0.2343], ["I", "4e", 0.2324, 0.7207, 0.731], ["I", "4e", 0.27, 0.7232, 0.4953], ["I", "4e", 0.4929, 0.037, 0.738], ["O", "4e", 0.0613, 0.7455, 0.7202], ["O", "4e", 0.0776, 0.5317, 0.8936], ["O", "4e", 0.1074, 0.1147, 0.2501], ["O", "4e", 0.1583, 0.6781, 0.6033], ["O", "4e", 0.1635, 0.548, 0.4208], ["O", "4e", 0.2371, 0.5387, 0.2347], ["O", "4e", 0.3286, 0.7066, 0.9201], ["O", "4e", 0.3867, 0.1142, 0.2433], ["O", "4e", 0.3975, 0.0349, 0.6078], ["O", "4e", 0.3979, 0.5791, 0.5774], ["O", "4e", 0.4109, 0.7452, 0.7521]], "relaxed_in": "r²SCAN", "starting_structure": "a measured one from the Crystallography Open Database"}, "ground_state": {"method": "r²SCAN", "program": "our DFT code", "energy_above_hull_meV_per_atom": 0, "magnetic_order": "none"}, "notes_on_the_results": {"notes": ["Charges from +2 to −2 were calculated, in a supercell of 136 atoms whose images lie 14.8 Å apart. There, at one mean-value k-point, away from Γ, VASP relaxed 20 defect structures with PBEsol, and then, with r²SCAN, the best at each charge that the defect held. A relaxation stops, often at its first step in the second functional, once it is predicted to gain under 4 meV more in the first or 8 meV in the second, and that gain is counted. One that runs out of steps may have up to 50 meV left. The size correction (after Kumagai and Oba) uses a static permittivity of 9 to 34 by axis. Of two sites it is on the one that is lowest at a charge of 0, by 0.00 eV in PBEsol. Its other charges were started only there, and on another site its levels may differ.", "Aligned by the mean electrostatic potential, HSE06's valence-band top lies 0.59 eV below r²SCAN's, and its conduction-band bottom 0.26 eV above r²SCAN's, whose gap is 3.48 eV with the supercell's settings. These values leave out spin–orbit coupling, which narrows the ground state's gap by 0.07 eV. Unless it is said below, a deep level stays put while those edges move, so its depth changes by that edge's shift.", "The level (0/−2) takes more than one electron at once (negative U), and there the charge −1 lies 0.32 eV higher.", "At a charge of 0, it has 9 O at 3.04 to 3.68 Å, where Cs had 9 O at 3.17 to 3.45 Å (of which 1 O is now 3.79 Å away), and lies 0.4 Å off the site. At a charge of −2, it has 8 O at 2.90 to 3.57 Å, where Cs had 9 O at 3.17 to 3.45 Å (of which 2 O are now 3.78 to 3.92 Å away), and lies 0.5 Å off the site, and one O atom has moved 1.0 Å towards the defect's site. At a charge of +1 the defect has the localised hole. It is shared by two O, which close from 2.71 to 2.36 Å and hold 49% and 40% of its orbital.", "At a charge of +2 it or the atoms near it can rearrange, but the best such structure that was found misses being stable by 0.30 eV where it comes nearest: it has 5 O at 2.90 to 3.37 Å, where Cs had 9 O at 3.17 to 3.45 Å (of which 4 O are now 3.59 to 3.64 Å away), and lies 0.5 Å off the site, and one O atom has moved 1.0 Å off its site, and two O have formed a bond of 1.52 Å.", "By these energies the crystal can't form from I₂ and O₂ at 1000 K and 1 bar (−1.06 eV for I and −1.10 eV for O), so the growth that needs the least of those gases is taken, whether or not it is the best.", "At a charge of −2 the defect can capture a hole from the valence-band top, which frees 2.71 eV. The atoms then move, by 11.5 amu^½ Å in mass-weighted distance, and give 1.14 eV to phonons, so the emission peaks at 1.57 eV. Of that relaxation, 0.22 eV is the correction for the cell's size, mostly for the ions' polarisation beyond it. The motion and its forces are only those within the cell. By the forces that set off that motion, the phonons' mean energy is 39 meV, and so the Huang–Rhys factor is 29. That makes the band 0.50 eV wide at half its height in the cold, and 0.62 eV at 300 K. The two states' parabolas cross 0.54 eV up, which is the classical barrier to capture without light. Any error in HSE06's gap passes into these energies. This capture is at the level (−1/−2), 2.71 eV above the valence-band top and 1.62 eV below the conduction-band bottom. That isn't among the levels above, since the state at a charge of −1 misses being stable by 0.32 eV where it comes nearest. In that state, with one unpaired electron and 49% of the atoms' spin on one I, it has 7 O at 2.93 to 3.54 Å, where Cs had 9 O at 3.17 to 3.45 Å (of which 2 O are now 3.79 Å away), and lies 0.4 Å off the site. Stiff modes rule the phonons' mean energy, and far softer ones the atoms' motion, so that Huang–Rhys factor can't be trusted. The hole is taken from its band's edge, though by this method it first traps itself in this crystal, by 0.73 eV, which would lower the zero-phonon line by as much. In our tests in GaN, this method's emission peaks were 0.15 to 0.9 eV too low.", "A hole traps itself beside it by 0.76 eV, and in the perfect crystal by 0.73 eV, so the defect hardly binds it, and the energy and levels at a charge of +1 aren't counted.", "These numbers aren't settled, and are only for information. With the Fermi level at the valence-band top, the formation energy came out at −0.18 eV at a charge of +2 and −0.48 eV at +1. A localised carrier's energy is from an orbital of the distorted cell without it, and moves with its band edge from r²SCAN to HSE06. Counted from the valence-band top, the runs put the level (+1/0) at 0.76 eV.", "With the Fermi level less than 1.17 eV below the conduction-band bottom its energy is below zero, so it would form until it had pushed the Fermi level back.", "By this method, the last electron at a charge of −2 is bound hardly more deeply, if at all, than one that traps itself in the perfect crystal, which gains 1.68 eV with its self-interaction avoided. So it may belong or pass to the host, and that charge may not be stable. An electron that might trap itself beside it wasn't sought. This K has its usual valence at a charge of 0, so at −2 the last electrons may be trapped on the host's atoms beside it. Only the nearest neighbours are listed, so longer bonds may be left out. HSE06 often makes so wide a gap too narrow, by a few tenths of an eV or, in the widest, by over 2 eV, so levels may lie further from one edge or both than is given, and one just inside the true gap may be missed. The edges' error also passes into the formation energies of charged states, and of those with a shallow or localised carrier."], "on_the_method": {"known_error": "This sort of defect wasn't checked systematically, but donors' levels deeper than 0.1 eV were 0.4 eV from measured ones on average, and anion vacancies' 0.6 eV; formation energies were 0.5 eV off for Schottky and Frenkel pairs, nearly all in halides, and a like calculation of neutral oxygen vacancies was 0.8 eV off."}}, "run_times": {"this_property": ["Our DFT code, r²SCAN single point (68 atoms, 12 k-points): 31 s on 16 vCPUs (Intel Xeon).", "Our DFT code, HSE06 single point with band energies (68 atoms, 4 k-points, bands at 2 k-points): 6.9 min on 32 vCPUs (Intel Xeon).", "Our DFT code, r²SCAN single point with band energies (68 atoms, 16 k-points, bands at 4 k-points): 35 s on 16 vCPUs (Intel Xeon).", "Our DFT code, r²SCAN DFPT Γ-point phonons, permittivity and Born charges with their ground state (68 atoms, 12 k-points, further k-points of its own for the field's response): 17 min on 16 vCPUs (Intel Xeon).", "pydefect, finite-size charge corrections, 26 runs: 2 to 3 s each on 4 vCPUs, summing to 68 s.", "Its runs, timed or not, include those on the perfect crystal, and any on an element, but not those behind its hull of competing phases."]}}